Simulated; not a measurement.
{"formula": "KTcO4", "space_group": "I4_1/a", "property": "phonon spectrum", "method": {"name": "harmonic phonons by finite displacements in r²SCAN", "program": "The DFT code for the forces and phonopy 4.13 for the interpolation, with our own scripts for the force constants and sums", "known_error": "In our tests of r²SCAN on insulators without moments, the highest optical frequency at Γ, without any longitudinal shift, was typically 1.3% from the measured one (91 crystals) and the entropy at 298 K 1.2% (62), with nine in ten within about 6 and 4%, but one soft polar mode was 30% too low."}, "notes": ["The force constants are from frozen waves at 4 distinct wavevectors, on a superlattice that is at least 11 Å across.", "The LO–TO splitting is from Born charges and ε∞ found by perturbation theory with r²SCAN.", "The optical frequencies at Γ are without the shift of the longitudinal modes.", "The sums over the modes are given whether or not the crystal survives to each temperature, and leave out anharmonicity and thermal expansion.", "An instability between the calculated wavevectors could be missed, as could a weak one to a uniform strain.", "The Debye temperature is that of a Debye spectrum with the same mean frequency, and can lie far from the usual one, which rests on the sound waves.", "The dispersion's lines are in the reciprocal axes of the conventional cell, and run from Γ up to the wave that doubles the primitive cell. A point with * is interpolated, which is least sure for the lowest branches, and can make a real mode imaginary. At ζ = 0 the longitudinal modes have their shift for that direction.", "Wavevectors q are in the reciprocal axes of the conventional cell.", "The remaining notes are on the crystal's structure and ground state.", "The gap in r²SCAN is typically 20 to 30% too narrow, by our tests."], "caution": "The crystal's structure or ground state is in some doubt; see the notes after the results.", "values": {"has_imaginary_modes": false, "highest_frequency_cm-1": 970, "optical_frequencies_at_gamma_cm-1": [69, 83, 83, 86, 86, 110, 110, 124, 129, 129, 133, 145, 153, 153, 155, 316, 332, 334, 336, 336, 350, 358, 363, 369, 369, 902, 906, 906, 918, 918, 939, 948, 950], "highest_longitudinal_frequency_at_gamma_cm-1": 970, "frequencies_at_zone_boundary_cm-1": {"q = (0, 0, 1)": [45, 45, 59, 59, 74, 74, 97, 97, 109, 109, 127, 127, 128, 128, 146, 146, 151, 151, 332, 332, 333, 333, 350, 350, 355, 355, 373, 373, 898, 898, 926, 926, 946, 946, 955, 955], "q = (1/2, 0, 1/2)": [50, 57, 61, 69, 76, 80, 98, 101, 102, 115, 118, 130, 130, 142, 144, 146, 151, 155, 320, 328, 334, 338, 341, 352, 358, 364, 366, 374, 907, 908, 915, 918, 928, 949, 950, 966], "q = (1/2, 1/2, 0)": [57, 57, 64, 64, 72, 72, 95, 95, 107, 107, 121, 121, 135, 135, 145, 145, 154, 154, 324, 324, 331, 331, 350, 350, 363, 363, 370, 370, 911, 911, 926, 926, 936, 936, 950, 950]}, "dispersion_cm-1": {"(ζ, 0, 0)": {"ζ = 0": [0, 0, 0, 69, 83, 83, 86, 92, 110, 110, 124, 129, 133, 145, 153, 153, 155, 162, 316, 332, 334, 336, 344, 350, 358, 363, 369, 369, 902, 906, 906, 918, 939, 948, 950, 970], "ζ = 1/2*": [53, 55, 58, 70, 81, 82, 93, 99, 106, 113, 122, 127, 127, 140, 142, 149, 153, 156, 321, 326, 335, 337, 343, 351, 356, 365, 365, 374, 904, 910, 915, 921, 925, 949, 950, 966], "ζ = 1": [45, 45, 59, 59, 74, 74, 97, 97, 109, 109, 127, 127, 128, 128, 146, 146, 151, 151, 332, 332, 333, 333, 350, 350, 355, 355, 373, 373, 898, 898, 926, 926, 946, 946, 955, 955]}, "(ζ, ζ, 0)": {"ζ = 0": [0, 0, 0, 69, 83, 83, 86, 92, 110, 110, 124, 129, 133, 145, 153, 153, 155, 162, 316, 332, 334, 336, 344, 350, 358, 363, 369, 369, 902, 906, 906, 918, 939, 948, 950, 970], "ζ = 1/4*": [35, 43, 55, 68, 80, 82, 92, 96, 108, 108, 122, 132, 134, 143, 148, 148, 150, 156, 317, 327, 335, 340, 341, 354, 358, 358, 367, 374, 903, 912, 918, 922, 928, 948, 951, 960], "ζ = 1/2": [57, 57, 64, 64, 72, 72, 95, 95, 107, 107, 121, 121, 135, 135, 145, 145, 154, 154, 324, 324, 331, 331, 350, 350, 363, 363, 370, 370, 911, 911, 926, 926, 936, 936, 950, 950]}, "(0, 0, ζ)": {"ζ = 0": [0, 0, 0, 69, 83, 83, 86, 86, 110, 110, 124, 129, 129, 145, 153, 153, 155, 157, 326, 332, 334, 336, 336, 350, 358, 367, 369, 369, 906, 906, 918, 918, 939, 948, 950, 964], "ζ = 1/2*": [28, 28, 41, 71, 71, 77, 95, 95, 107, 107, 124, 130, 130, 137, 151, 152, 152, 153, 326, 335, 335, 335, 340, 347, 358, 363, 371, 371, 901, 901, 922, 922, 942, 948, 951, 961], "ζ = 1": [45, 45, 59, 59, 74, 74, 97, 97, 109, 109, 127, 127, 128, 128, 146, 146, 151, 151, 332, 332, 333, 333, 350, 350, 355, 355, 373, 373, 898, 898, 926, 926, 946, 946, 955, 955]}}, "density_of_states": {"bin_width_cm-1": 50, "percent_of_modes": [3, 18, 23, 6, 0, 0, 14, 14, 0, 0, 0, 0, 0, 0, 0, 0, 0, 0, 17, 5]}, "mean_frequency_cm-1": 356, "mean_frequency_by_element_cm-1": {"K": 121, "Tc": 290, "O": 431}, "debye_temperature_of_the_mean_frequency_K": 683, "widest_gap_cm-1": 523, "branch_groups": [{"branches": 18, "range_cm-1": [0, 162], "kinetic_energy_percent": {"O": 46, "K": 33, "Tc": 21}}, {"branches": 10, "range_cm-1": [316, 375], "kinetic_energy_percent": {"O": 90}}, {"branches": 8, "range_cm-1": [898, 970], "kinetic_energy_percent": {"O": 85, "Tc": 15}}], "zero_point_energy_meV_per_atom": 66.2, "vibrational_free_energy_meV_per_atom": {"50 K": 66, "100 K": 62, "200 K": 47, "298 K": 23, "600 K": -84, "1000 K": -281}, "vibrational_entropy_J_per_K_mol_atoms": {"50 K": 3.6, "100 K": 9.7, "200 K": 19.4, "298 K": 26.4, "600 K": 41.1, "1000 K": 53.0}, "isochoric_heat_capacity_J_per_K_mol_atoms": {"50 K": 6.3, "100 K": 11.4, "200 K": 16.4, "298 K": 19.0, "600 K": 22.7, "1000 K": 24.0}, "isochoric_specific_heat_at_298_K_J_per_g_K": 0.566, "mean_on_site_force_constant_N_per_m": {"K": 37, "Tc": 1136, "O": 278}, "rms_displacement_along_one_axis_at_298_K_Å": {"K": 0.145, "Tc": 0.124, "O": 0.159}, "rms_displacement_along_one_axis_at_0_K_Å": {"K": 0.063, "Tc": 0.043, "O": 0.073}, "rms_displacement_by_axis_at_298_K_Å": {"K": {"c": 0.136, "perpendicular to c": 0.149}, "Tc": {"c": 0.128, "perpendicular to c": 0.122}, "O": {"c": 0.16, "perpendicular to c": 0.158}}}, "measured": ["The measured heat capacity is 20.55 J/(K·mol of atoms), at 298 K, by calorimetry (quoted by Rard, UCRL-53440, 1983).", "The measured standard entropy is 27.46 J/(K·mol of atoms), at 298 K, from the measured heat capacity (assessed by Rard, UCRL-53440, 1983).", "A measured heat capacity is at constant pressure, and so tends to lie above one at constant volume. It also includes any share of the spins and of the conduction electrons.", "A measured entropy includes any share of the spins and of the conduction electrons, and what expansion adds, which a value at a fixed volume leaves out.", "Measured: heat capacity 123.3 J/(mol K), or 20.55 J/(K·mol of atoms) (298.15 K, low-temperature calorimetry).", "Measured: heat capacity 123.3 J/(mol K) (298.15 K, low-temperature calorimetry).", "Measured: heat capacity 123.3 J/(mol K) (298 K).", "Measured: standard entropy 164.8 J/(mol K) (298.15 K, low-temperature calorimetry).", "Measured: standard entropy 164.78 J/(mol K) (298 K)."], "structure": {"origin_choice": 2, "cell": {"a": 5.657, "c": 12.62}, "sites": [["K", "4a", 0, 0.25, 0.125], ["Tc", "4b", 0, 0.25, 0.625], ["O", "16f", 0.1198, 0.0314, 0.7024]], "relaxed_in": "r²SCAN", "starting_structure": "a calculated one from the Materials Project"}, "ground_state": {"method": "r²SCAN", "program": "dft", "energy_above_hull_meV_per_atom": 0, "magnetic_order": "none"}, "notes_on_the_results": {"notes": ["The zone's boundary is listed only where a wave doubles the cell. The softest mode there has 43% of its kinetic energy on Tc, 42% on O and 15% on K, and moves the atoms mostly perpendicular to c. O moves furthest.", "The remaining notes are on the crystal's structure and ground state.", "Learned potentials relaxed some other structures of this formula and put them higher, and DFT didn't calculate them, so one may still be lower."]}, "run_times": {"this_property": ["r²SCAN single point, 11 runs (12 atoms, 4×4×4 k-mesh): 8 to 19 s each on 4 vCPUs (AMD EPYC), summing to 2.8 min.", "r²SCAN single point, 32 runs (24 atoms, 32 k-points): 7 to 13 s each on 16 vCPUs (AMD EPYC), summing to 5.3 min.", "r²SCAN DFPT permittivity and Born charges with their ground state (12 atoms, 4×4×4 k-mesh, further k-points of its own for the field's response): 9 s on 16 vCPUs (AMD EPYC).", "phonopy, phonon spectrum and thermal properties from given force constants (12 atoms): 5 s on 4 vCPUs (AMD EPYC).", "phonopy, phonon density of states from given force constants (12 atoms): 3 s on 4 vCPUs (AMD EPYC).", "phonopy, phonon dispersion from given force constants (12 atoms): 2 s on 4 vCPUs (AMD EPYC).", "Together these used 99 vCPU-minutes."]}}